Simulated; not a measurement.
{"formula": "Sr4PdCu3", "space_group": "Pmm2", "property": "Bader charges", "method": {"name": "r²SCAN, with Bader's analysis of the density", "program": "our DFT code", "known_error": "In our tests on over 100 crystals, our DFT code's and VASP's mean charges of an element differed by 0.01 e in the median, and by about 0.3 e at most, in perchlorates, where our DFT code's match a calculation with all the electrons."}, "notes": ["Sites are numbered by element in the order of the structure's list, and are given only where an element's atoms differ by 0.05 e or more.", "A Bader charge is not an oxidation state: in a salt it's usually smaller, and in an alloy it also counts how the atoms share the space.", "Our own script averages the atoms' charges, and gives any maximum of the density on a bond between two like atoms of a non-metal or metalloid to those atoms.", "Electrons between the atoms, as in an electride, count as an atom's unless the density has a maximum there."], "structure": {"cell": {"a": 4.395, "b": 4.408, "c": 11.588}, "sites": [["Sr", "1a", 0, 0, 0], ["Sr", "1b", 0, 0.5, 0.2828], ["Sr", "1c", 0.5, 0, 0.5093], ["Sr", "1d", 0.5, 0.5, 0.782], ["Pd", "1a", 0, 0, 0.7049], ["Cu", "1b", 0, 0.5, 0.5847], ["Cu", "1c", 0.5, 0, 0.1916], ["Cu", "1d", 0.5, 0.5, 0.0922]], "relaxed_in": "r²SCAN", "starting_structure": "a calculated one from the Alexandria database"}, "values": {"mean_charges_e": {"Sr": 1.24, "Pd": -1.55, "Cu": -1.14}, "charges_of_unlike_sites_e": {"Cu1": -1.06, "Cu2": -1.19, "Cu3": -1.17}, "mean_basin_volumes_Å3": {"Sr": 23.1, "Pd": 36.2, "Cu": 31.9}}, "ground_state": {"method": "r²SCAN", "program": "our DFT code", "energy_above_hull_meV_per_atom": 26, "magnetic_order": "none"}, "run_times": {"this_property": ["Our DFT code, r²SCAN single point with Bader charges (8 atoms, 384 k-points): 82 s on 4 vCPUs (AMD EPYC)."]}}